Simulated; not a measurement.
{"formula": "Hf2TiN", "space_group": "Immm", "property": "electron–phonon coupling and superconductivity", "method": {"name": "Harmonic phonons and their coupling to the electrons by linear response in r²SCAN, without spin–orbit coupling, and then the isotropic Eliashberg equations, with an assumed μ* of 0.13, the conventional value (arXiv:cond-mat/9604124), which we take at the phonons' root mean square energy", "program": "dft", "known_error": "In our tests on 39 superconductors it gave 0.3 to 5.5 times the measured transition temperature, and typically 1.3 times, on 20 its λ was typically 1.5 times the value inferred from experiment, and a few metals that hardly superconduct, or don't, got transitions of up to 12 K."}, "notes": ["The mesh of phonons stands for a supercell 12 Å wide. The electrons' smearing of 0.4 eV, with which the phonons were calculated, can hide a weak charge-density wave. For the sums over the Fermi surface, the phonons and their coupling were interpolated onto a much denser mesh.", "With an eighth of the points on the mesh for the Fermi surface, λ comes out within 1%. The full mesh's density of states is within 3% of the converged one. The phonons' own mesh wasn't refined. At q = (0, 0.5, 0.5) and q = (0.5, 0, 0.5) in the reciprocal axes of the cell that is given, where a distortion would double the primitive cell, the phonons are merely interpolated, so an instability there could be missed.", "A transition temperature of zero means that none was found down to 0.1 K."], "structure": {"cell": {"a": 3.268, "b": 4.086, "c": 9.719}, "sites": [["Hf", "4i", 0, 0, 0.3443], ["Ti", "2a", 0, 0, 0], ["N", "2d", 0.5, 0, 0.5]], "relaxed_in": "r²SCAN", "starting_structure": "a calculated one from the Alexandria database"}, "values": {"electron_phonon_coupling_lambda": 0.32, "lambda_by_the_element_that_moves": {"Hf": 0.2, "Ti": 0.09, "N": 0.04}, "three_lowest_branches_share_of_lambda_percent": 33, "most_strongly_coupled_share_of_the_zone_that_gives_half_of_lambda_percent": 41, "superconducting_temperature_K": 0.0, "superconducting_temperature_at_other_mu_star_K": {"0.10": 0.19, "0.16": 0}, "superconducting_temperature_anisotropic_K": 0.0, "sommerfeld_coefficient_with_phonon_enhancement_mJ_per_K2_per_mol_of_formula_units": 5.6, "states_of_both_spins_at_fermi_level_per_eV_per_atom": 0.45, "plasma_energy_eV": 3.7, "root_mean_square_fermi_speed_1e6_m_per_s": 0.43, "coupling_weighted_logarithmic_mean_phonon_energy_meV": 19, "coupling_weighted_root_mean_square_phonon_energy_meV": 29, "lambda_times_mean_square_phonon_energy_meV2": 270, "phonon_energy_below_which_half_of_lambda_lies_meV": 16, "highest_phonon_energy_meV": 78}, "ground_state": {"method": "r²SCAN", "program": "dft", "energy_above_hull_meV_per_atom": 60, "magnetic_order": "none"}, "run_times": {"this_property": ["r²SCAN single point (4 atoms, 144 k-points): 4 s on 4 vCPUs (Intel Xeon 6975P-C).", "r²SCAN relaxation, 2 runs (4 atoms, 4 steps): 9 s (576 k-points) and 25 s (3,200 k-points) on 4 vCPUs (Intel Xeon 6975P-C).", "r²SCAN DFPT electron–phonon coupling with its ground state, Boltzmann resistivity and Eliashberg equations (4 atoms, 864 k-points, 32-point q-mesh, 16,384-point fine k- and q-mesh): 24 min on 60 vCPUs (Intel Xeon).", "Together these used 24 vCPU-hours."]}}